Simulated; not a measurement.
{"formula": "Pd6CuGa2", "space_group": "P4_2/mnm", "property": "plasma frequency and Fermi velocity", "method": {"name": "r²SCAN", "program": "The DFT code and BoltzTraP2 26.3.1", "known_error": "In our tests on 28 metals, its plasma frequencies missed the measured ones by 13% in the median and were mostly too high, most of all in the magnets Fe and FeSn, at 1.7 and 2.6 times the measured."}, "notes": ["BoltzTraP2 interpolated the bands from 1384 irreducible k-points. The sums over the Fermi surface are at 300 K, without spin–orbit coupling. The plasma frequency is Drude's, unscreened. All electrons are taken to have one mean free path λ, which isn't calculated. Correlations that make electrons heavier are left out."], "structure": {"cell": {"a": 7.903, "c": 4.106}, "sites": [["Pd", "4f", 0.3693, 0.3693, 0], ["Pd", "8i", 0.0236, 0.3236, 0], ["Cu", "2a", 0, 0, 0], ["Ga", "4g", 0.3041, 0.6959, 0]], "relaxed_in": "r²SCAN", "starting_structure": "a calculated one from the Alexandria database"}, "values": {"plasma_frequency_eV": 5.37, "rms_fermi_velocity_1e5_m_per_s": 6.28, "resistivity_times_mean_free_path_1e-16_ohm_m2": 11.5, "lowest_plasma_frequency_eV": 5.01, "highest_plasma_frequency_eV": 5.55, "resistivity_times_mean_free_path_along_best_axis_1e-16_ohm_m2": 11.1, "resistivity_times_mean_free_path_along_worst_axis_1e-16_ohm_m2": 12.4}, "ground_state": {"method": "r²SCAN", "program": "dft", "energy_above_hull_meV_per_atom": 11, "magnetic_order": "none"}, "notes_on_the_results": {"notes": ["The plasma frequency is 5.55 eV in the ab plane and 5.01 along c, with a root mean square of 5.37. On their own k-mesh, these sums have 0.40 states per eV and atom at the Fermi level.", "The resistivity times λ is 11.1 × 10⁻¹⁶ Ω m² in the ab plane and 12.4 along c, with a harmonic mean of 11.5."]}, "run_times": {"this_property": ["r²SCAN single point with band energies, 11 runs (18 atoms, 180 k-points): from 8 s (bands at 42 k-points) to 1.9 min (bands at 320 k-points) on 16 vCPUs, summing to 10 min.", "BoltzTraP2, band interpolation and Boltzmann transport, 5 runs (18 atoms): from 7 s (8 bands, 90 irreducible k-points) to 17 s (8 bands, 1,384 irreducible k-points) on 4 vCPUs (AMD EPYC), summing to 50 s.", "Together these used 2.7 vCPU-hours."]}}